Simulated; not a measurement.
{"formula": "Sr2ZnSbAs", "space_group": "Cmc2_1", "property": "second-order optical susceptibility", "method": {"name": "r²SCAN perturbation theory to third order, for the electrons at low frequency with the ions held, on the structure from r²SCAN+rVV10", "program": "The DFT code, with our own scripts for the figures over directions", "known_error": "In our tests on CdTe, ZnGeP₂, GaAs and ZnO, whose gaps in r²SCAN are under 1.5 eV, the largest entries were 1.2, 1.2, 1.35 and 3.2 times those measured with infrared light (ZnO's by Zu et al., arXiv:2304.14532), and a smaller entry was far rougher."}, "notes": ["The response has local fields but no excitons, and keeps r²SCAN's own gap, which is about 0.7 eV on its k-mesh, though a mesh can miss the band edges.", "d is half of χ⁽²⁾, in Voigt's notation with x, y and z along a, b and c. Symmetry, and Kleinman's at low frequency, gives the entries that aren't listed, and all change sign in the inverted crystal.", "A powder's d is Kurtz and Perry's root mean square over orientations, which ignores phase matching. The largest d is a size, without its sign.", "The values leave out spin–orbit coupling."], "caution": "The crystal's structure or ground state is in some doubt; see the notes after the results.", "values": {"powder_d_pm_per_V": 17.1, "largest_d_with_pump_and_harmonic_polarised_alike_pm_per_V": 30.4, "light_polarised_for_that_d": "at θ = 56° from z and φ = 0° from x", "d_pm_per_V": {"d31": 26.9, "d33": -3.51, "d32": -1.54}, "refractive_indices_for_light_polarised": {"along a": 3.197, "along b": 2.882, "along c": 2.945}, "miller_ratio_pm_per_V": 0.032}, "structure": {"cell": {"a": 4.412, "b": 18.491, "c": 7.268}, "sites": [["Sr", "4a", 0, 0.0122, 0], ["Sr", "4a", 0, 0.1946, 0.2496], ["Zn", "4a", 0, 0.3747, 0.0809], ["Sb", "4a", 0, 0.1657, 0.7494], ["As", "4a", 0, 0.428, 0.7753]], "relaxed_in": "r²SCAN+rVV10", "starting_structure": "a calculated one, made by putting other elements into a structure from the Materials Project or the Crystallography Open Database and relaxing it with the learned potential PET-OMat"}, "ground_state": {"method": "r²SCAN+rVV10", "program": "dft", "energy_above_hull_meV_per_atom": 2, "magnetic_order": "none"}, "notes_on_the_results": {"notes": ["Miller's ratio is the powder's d over the cube of the mean linear susceptibility. The run bounds its own numerical error at 0.06 pm/V in an entry of d.", "The remaining notes are on the crystal's structure and ground state.", "In r²SCAN+rVV10, a gap as narrow as this crystal's is often half the real one, or less."]}, "run_times": {"this_property": ["r²SCAN DFPT Raman tensors and χ⁽²⁾ with their ground state (10 atoms, 36 k-points, 972-point k-mesh for the density and further k-points of its own for the field's response): 9.9 min on 16 vCPUs (AMD EPYC)."]}}